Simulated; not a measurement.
{"material": "amorphous SiO₂/largely crystalline HfO₂ with an oxide layer of 75% Ca and 25% V", "family": "dipole layers between amorphous silica and largely crystalline hafnia", "design": {"dopant": "Ca", "codopant": "V", "share": 25}, "added_cations_1e14_per_cm2": {"Ca": 5.44, "V": 1.81}, "method": "Learned potentials made this structure. NEP89 quenched the two films, and PET-MAD relaxed them, and then, with every mass set to 25 u, melted the middle of the stack at 5000 K, held it at 3200 K for 4.5 ps, cooled it to 1400 K in 9 ps and then to 100 K, and relaxed it. r²SCAN at 500 eV (PAW, Γ point, dipole correction) then relaxed it for up to 12 steps, towards 0.12 eV/Å. Atoms tagged 0 stayed where the potentials put them, and those tagged 2 moved as one body. The undoped stacks' and crystalline oxides' values were calculated beforehand in the DFT code, with the same PAW files. A threshold shift is the vacuum step of a blank, which is the same stack with a layer of HfO₂, less this stack's.", "check_against_measurements": "This method missed its check: for six elements, differences between mean shifts were 0.32 V off, where 0.25 was allowed and predicting no change gives 0.44. That supports a large change's direction, and not its size. The other quantities are unchecked. No measured shift was compared for Ca. No measured shift was compared for V.", "limits": "There is no silicon channel, gate metal or fixed charge, and the layer was put at the interface by hand. The potentials have no explicit long-range electrostatics. PET-MAD's energies favour large dipoles more than r²SCAN's do, so it probably exaggerates differences between layers. The slab's free faces can set its gap. The melt's height is fixed by an assumed volume for each oxide, which the added thickness mostly repeats.", "note": "This is one small glass. Its step scatters from glass to glass by 0.6 to 1.2 V, depending on the layer, so only the mean of many is a prediction. A state's shares are as the DFT code divides it among the atoms, and another division would give other shares.", "zero_of_the_shifts": "The blank only adds HfO₂ to HfO₂, which should shift nothing, yet its vacuum step lies 0.26 ± 0.05 V from that of the stack with no layer, for an unknown cause. So the zero of these shifts is unsure by about that much, and those from the blank were mostly more negative than the measured ones.", "threshold_shift_of_all_cells_V": {"mean": -0.585, "standard_error": 0.078, "cells": 127, "mean_from_the_stack_with_no_layer": -0.326}, "r2SCAN": {"vacuum_step_hafnia_less_silica_eV": -1.584, "slab_gap_eV": 1.945, "highest_filled_state_shares": {"O": 0.95, "Si": 0.03, "Hf": 0.01, "Ca": 0.01, "V": 0.0}, "lowest_empty_state_shares": {"O": 0.25, "Si": 0.01, "Hf": 0.02, "Ca": 0.01, "V": 0.72}, "threshold_shift_V": 0.817, "largest_force_left_eV_per_angstrom": 0.09, "dopants": {"Ca": {"effective_coordination_number": 5.12, "oxygen_bond_angstrom": 2.346, "share_of_its_oxygens_on_Si": 0.46, "share_of_its_oxygens_on_Hf": 0.64}, "V": {"effective_coordination_number": 3.82, "oxygen_bond_angstrom": 1.741, "share_of_its_oxygens_on_Si": 0.12, "share_of_its_oxygens_on_Hf": 0.75}}, "Si_O_Si_bridges": 44, "oxygens_on_one_Si": 9, "O_O_bonds": 0}, "structure_from_the_learned_potentials": {"cell_angstrom": [10.5, 10.5, 29.0], "elements": "O Si Si O O Si Si O O Si O O O O O O Si Si O O O O O Si O O O O O Si O O Si Si Si O O O O O Si O Si O O Si O Si O O O O O O Si Si Si O Si O Si O O O O O Si Si Si O O O O O Hf O O O O O Hf O Hf O Hf O O O O Hf O O O O O Hf O Hf Hf O Hf O O Hf Hf O O O O Hf O O Hf O O Hf Hf O Hf Hf O Hf Hf O O O Hf O O O O Hf O Hf O O Hf Hf O O O O O O O Ca Ca Ca V O O Ca Ca O O Ca O O O O O V O", "tags": "1000100101101101111100110000111110100111001011001001100111001011001001112222122121212212112222211222212112121122122112121111112121122112221111111111111111111111111", "positions_angstrom": [[9.953, 6.407, 14.143], [0.858, 0.258, 6.658], [0.683, 7.931, 6.31], [0.767, 7.976, 7.94], [6.567, 2.761, 12.781], [5.648, 7.048, 6.565], [1.409, 3.101, 6.723], [4.003, 4.828, 12.718], [6.904, 7.275, 5.513], [2.976, 4.744, 13.981], [10.152, 9.288, 10.108], [8.52, 2.298, 8.186], [5.499, 9.423, 11.978], [7.892, 10.372, 11.93], [2.857, 6.079, 8.03], [8.95, 2.706, 12.871], [5.012, 8.779, 13.461], [7.723, 3.897, 13.083], [0.496, 7.694, 12.151], [3.203, 1.447, 10.107], [10.346, 3.455, 6.465], [1.143, 9.414, 5.776], [2.042, 3.425, 13.942], [0.69, 9.104, 11.396], [4.306, 6.373, 5.909], [8.108, 4.556, 6.964], [7.948, 8.412, 7.597], [8.141, 2.042, 5.713], [7.571, 7.772, 11.523], [8.071, 2.921, 9.626], [0.147, 5.026, 12.094], [1.03, 5.404, 9.722], [4.401, 6.139, 11.841], [8.178, 8.204, 5.976], [6.963, 9.276, 11.218], [1.36, 10.481, 8.181], [1.685, 6.778, 5.782], [1.203, 2.994, 10.869], [6.559, 9.411, 9.638], [7.628, 0.884, 14.104], [8.206, 0.493, 6.266], [6.148, 6.028, 7.713], [0.257, 4.314, 10.643], [6.993, 0.261, 7.361], [3.725, 9.633, 13.837], [7.693, 1.497, 12.471], [1.627, 2.932, 8.31], [8.802, 3.104, 6.789], [1.974, 8.949, 10.281], [5.395, 8.51, 7.294], [6.852, 3.969, 9.215], [9.361, 3.856, 10.038], [3.223, 6.486, 10.758], [9.749, 0.4, 6.78], [2.838, 5.842, 6.436], [2.434, 2.744, 9.735], [7.32, 6.249, 10.95], [5.718, 6.011, 10.92], [6.639, 9.308, 8.03], [1.596, 1.596, 6.09], [0.567, 6.31, 12.952], [2.412, 4.269, 6.15], [4.647, 7.247, 13.001], [7.718, 1.89, 10.757], [9.667, 7.594, 5.787], [8.064, 9.692, 5.271], [2.648, 5.556, 9.54], [0.899, 9.18, 9.031], [7.376, 5.182, 8.281], [8.006, 6.163, 9.47], [1.958, 6.078, 13.774], [3.343, 4.111, 9.759], [4.577, 6.584, 21.917], [4.247, 8.334, 23.728], [3.098, 10.084, 23.302], [7.056, 4.834, 23.682], [9.226, 6.087, 16.557], [9.5, 8.337, 23.725], [7.098, 10.088, 21.722], [3.443, 10.154, 17.9], [0.434, 1.335, 22.196], [3.397, 2.714, 17.521], [5.691, 4.834, 22.204], [5.686, 6.872, 18.033], [3.101, 3.084, 23.3], [1.803, 4.84, 23.678], [0.579, 4.797, 20.035], [7.104, 6.578, 21.72], [7.602, 4.537, 14.552], [7.177, 10.162, 19.654], [4.574, 3.084, 21.909], [4.573, 10.087, 21.918], [9.826, 6.588, 21.912], [1.802, 1.335, 23.668], [9.499, 4.84, 23.729], [1.97, 10.151, 19.464], [3.4, 7.942, 19.151], [8.354, 6.585, 23.305], [5.689, 1.337, 22.207], [9.497, 1.33, 23.724], [8.353, 3.086, 23.31], [8.376, 1.479, 19.722], [1.849, 3.088, 21.716], [2.092, 3.013, 19.477], [7.194, 10.283, 15.672], [7.104, 3.085, 21.724], [5.876, 1.287, 19.897], [9.825, 3.089, 21.92], [0.672, 10.108, 17.856], [9.768, 1.296, 18.258], [9.819, 10.085, 21.907], [7.058, 8.334, 23.674], [9.692, 5.113, 18.552], [1.849, 10.082, 21.715], [1.853, 6.584, 21.716], [7.237, 3.174, 19.546], [6.939, 6.512, 19.661], [4.243, 1.339, 23.728], [4.766, 1.272, 18.061], [3.101, 6.584, 23.303], [2.985, 4.861, 19.198], [2.017, 3.014, 16.076], [1.952, 6.571, 19.619], [6.228, 8.369, 20.168], [1.448, 1.314, 15.377], [0.667, 1.26, 20.0], [0.44, 4.839, 22.201], [0.66, 6.607, 18.102], [1.806, 8.337, 23.672], [0.965, 4.811, 16.101], [0.897, 8.396, 20.069], [8.352, 10.084, 23.304], [7.055, 1.339, 23.683], [9.814, 8.395, 17.68], [5.992, 9.716, 17.983], [4.246, 4.83, 23.723], [0.438, 8.338, 22.197], [5.687, 8.336, 22.204], [0.771, 7.917, 15.991], [8.472, 8.698, 16.217], [5.832, 4.829, 20.057], [8.688, 7.022, 18.792], [8.904, 9.741, 18.844], [5.699, 1.036, 16.246], [0.824, 2.787, 17.884], [7.752, 6.89, 14.837], [3.376, 10.411, 11.552], [7.346, 2.814, 16.054], [0.228, 6.294, 15.782], [7.865, 5.177, 12.052], [6.032, 3.089, 17.94], [2.356, 9.756, 15.754], [0.629, 1.876, 13.178], [3.602, 4.6, 15.472], [8.765, 3.371, 17.978], [4.561, 4.801, 17.605], [4.06, 8.091, 16.47], [1.043, 10.335, 12.323], [8.305, 4.885, 19.94], [3.209, 1.379, 19.702], [8.541, 0.957, 16.72], [4.661, 8.373, 17.935], [6.27, 8.726, 14.497]]}, "structure_after_r2SCAN": {"cell_angstrom": [10.5, 10.5, 29.0], "elements": "O Si Si O O Si Si O O Si O O O O O O Si Si O O O O O Si O O O O O Si O O Si Si Si O O O O O Si O Si O O Si O Si O O O O O O Si Si Si O Si O Si O O O O O Si Si Si O O O O O Hf O O O O O Hf O Hf O Hf O O O O Hf O O O O O Hf O Hf Hf O Hf O O Hf Hf O O O O Hf O O Hf O O Hf Hf O Hf Hf O Hf Hf O O O Hf O O O O Hf O Hf O O Hf Hf O O O O O O O Ca Ca Ca V O O Ca Ca O O Ca O O O O O V O", "tags": "1000100101101101111100110000111110100111001011001001100111001011001001112222122121212212112222211222212112121122122112121111112121122112221111111111111111111111111", "positions_angstrom": [[9.819, 6.427, 14.013], [0.858, 0.258, 6.658], [0.683, 7.931, 6.31], [0.767, 7.976, 7.94], [6.416, 2.815, 12.672], [5.648, 7.048, 6.565], [1.409, 3.101, 6.723], [3.941, 4.802, 12.629], [6.904, 7.275, 5.513], [2.867, 4.749, 13.85], [10.127, 9.324, 10.069], [8.52, 2.298, 8.186], [5.399, 9.398, 11.914], [7.793, 10.386, 11.921], [2.857, 6.079, 8.03], [8.786, 2.706, 12.886], [4.872, 8.741, 13.371], [7.58, 3.921, 13.013], [0.403, 7.697, 12.073], [3.225, 1.461, 10.082], [10.346, 3.455, 6.465], [1.143, 9.414, 5.776], [1.93, 3.436, 13.769], [0.635, 9.116, 11.372], [4.306, 6.373, 5.909], [8.108, 4.556, 6.964], [7.948, 8.412, 7.597], [8.141, 2.042, 5.713], [7.502, 7.78, 11.521], [8.041, 2.904, 9.615], [0.087, 5.011, 12.032], [0.99, 5.377, 9.659], [4.341, 6.12, 11.769], [8.178, 8.204, 5.976], [6.887, 9.277, 11.21], [1.36, 10.481, 8.181], [1.685, 6.778, 5.782], [1.182, 2.981, 10.832], [6.53, 9.412, 9.628], [7.319, 0.913, 14.034], [8.206, 0.493, 6.266], [6.148, 6.028, 7.713], [0.23, 4.297, 10.594], [6.993, 0.261, 7.361], [3.576, 9.59, 13.712], [7.53, 1.514, 12.44], [1.627, 2.932, 8.31], [8.802, 3.104, 6.789], [1.948, 8.952, 10.289], [5.395, 8.51, 7.294], [6.852, 3.969, 9.215], [9.327, 3.822, 10.04], [3.156, 6.506, 10.717], [9.749, 0.4, 6.78], [2.838, 5.842, 6.436], [2.438, 2.747, 9.721], [7.264, 6.269, 10.912], [5.664, 6.028, 10.851], [6.639, 9.308, 8.03], [1.596, 1.596, 6.09], [0.475, 6.316, 12.868], [2.412, 4.269, 6.15], [4.575, 7.2, 12.951], [7.638, 1.878, 10.732], [9.667, 7.594, 5.787], [8.064, 9.692, 5.271], [2.607, 5.55, 9.519], [0.899, 9.18, 9.031], [7.376, 5.182, 8.281], [7.999, 6.174, 9.459], [1.883, 6.098, 13.654], [3.324, 4.122, 9.769], [4.333, 6.59, 21.637], [4.003, 8.34, 23.448], [2.854, 10.09, 23.022], [6.811, 4.84, 23.401], [9.009, 6.101, 16.365], [9.256, 8.343, 23.445], [6.854, 10.094, 21.442], [3.278, 10.057, 17.784], [0.19, 1.34, 21.915], [3.15, 2.709, 17.355], [5.447, 4.839, 21.923], [5.612, 6.856, 17.678], [2.857, 3.09, 23.019], [1.559, 4.846, 23.398], [0.344, 4.793, 19.776], [6.86, 6.584, 21.44], [7.398, 4.574, 14.464], [6.968, 10.16, 19.378], [4.33, 3.09, 21.628], [4.328, 10.093, 21.637], [9.581, 6.594, 21.632], [1.558, 1.34, 23.388], [9.255, 4.846, 23.448], [1.714, 10.193, 19.218], [3.283, 7.69, 18.798], [8.11, 6.59, 23.025], [5.445, 1.342, 21.926], [9.253, 1.336, 23.443], [8.108, 3.091, 23.03], [8.134, 1.488, 19.496], [1.605, 3.094, 21.435], [1.85, 3.021, 19.242], [6.91, 10.244, 15.593], [6.86, 3.091, 21.443], [5.64, 1.263, 19.646], [9.581, 3.094, 21.639], [0.469, 10.18, 17.591], [9.53, 1.33, 18.036], [9.574, 10.09, 21.627], [6.814, 8.34, 23.393], [9.464, 5.081, 18.298], [1.605, 10.087, 21.434], [1.609, 6.59, 21.435], [7.007, 3.176, 19.284], [6.75, 6.531, 19.381], [3.999, 1.345, 23.447], [4.514, 1.276, 17.852], [2.857, 6.589, 23.023], [2.768, 4.821, 19.01], [1.825, 3.022, 15.876], [1.74, 6.532, 19.346], [5.964, 8.372, 19.869], [1.262, 1.327, 15.18], [0.414, 1.285, 19.75], [0.196, 4.844, 21.92], [0.48, 6.532, 17.792], [1.561, 8.342, 23.392], [0.725, 4.774, 15.84], [0.713, 8.393, 19.737], [8.108, 10.09, 23.024], [6.811, 1.344, 23.402], [9.641, 8.417, 17.498], [5.868, 9.679, 17.664], [4.001, 4.836, 23.442], [0.194, 8.344, 21.917], [5.443, 8.342, 21.923], [0.586, 7.962, 15.821], [8.281, 8.71, 16.078], [5.606, 4.86, 19.758], [8.543, 7.023, 18.609], [8.745, 9.754, 18.687], [5.35, 1.017, 16.029], [0.567, 2.84, 17.648], [7.594, 6.9, 14.653], [3.311, 10.431, 11.524], [7.032, 2.766, 15.799], [0.05, 6.309, 15.677], [7.803, 5.193, 12.003], [5.782, 3.054, 17.707], [2.138, 9.753, 15.547], [0.488, 1.9, 13.03], [3.44, 4.598, 15.356], [8.51, 3.363, 17.73], [4.377, 4.819, 17.469], [3.897, 8.095, 16.188], [0.979, 10.34, 12.305], [8.076, 4.877, 19.686], [2.953, 1.38, 19.494], [8.227, 0.945, 16.593], [4.505, 8.315, 17.654], [6.114, 8.7, 14.407]]}, "run_times": ["melt and quench of 2 cells with the learned potential PET-MAD, 64 runs (163 atoms): 2,409 to 5,309 s each on 4 vCPUs (AMD EPYC, Intel Xeon).", "r²SCAN relaxation, 127 runs (163 atoms): 123 to 1,104 s each on 16 vCPUs (AMD EPYC, Intel Xeon).", "HSE06 single point, 4 runs (163 atoms): 705 to 958 s each on 16 vCPUs (AMD EPYC, Intel Xeon)."]}